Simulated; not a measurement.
{"formula": "YIrO5", "space_group": "C2/c", "property": "orbital make-up of the electronic states", "method": {"name": "r²SCAN, with Löwdin's projections of the states", "program": "our DFT code", "known_error": "In our tests on 61 crystals, our DFT code and VASP agreed within 0.05 eV on a centre and 1 point on a share nine times in ten, but another choice of orbitals often changes a share by 10 to 60% of itself, and typically moves a centre by 0.1 eV, or by 0.3 for an early metal's d and 0.7 for a metal's p."}, "notes": ["Our DFT code projects the states on free atoms' orbitals, made orthogonal by Löwdin's method, and our own script averages over energy, so counts and shares are approximate.", "A shell's centre is the mean energy of the middle 80% of its filled states, over all its element's atoms, and its marks are the means around their 10% and 90% points. Its count includes its share of the bonds, so a formally empty shell has one too.", "What a shell has below the lowest energy that is counted, as in the 2s bands of N, O and F, is left out, so its count can be short.", "Energies are from the Fermi level, and states are counted down to −12 eV. A shell may have gaps between its marks, so its centre is a mean and needn't be a level. Weight in a distant band can pull a mark far out, and the centre too.", "Densities of states are of both spins, and are converged to about 5%, except beside narrow peaks and in dips. Those at the Fermi level are averaged over about 0.1 eV, so beside a steep edge they take in its tail.", "The rest of the states lies in shells that aren't named, such as most elements' outer s, or in no orbital, as between the atoms. Most metals' empty p shells aren't projected on, so their neighbours' counts and shares take in part of that weight.", "The d shell of Y is wide enough to take in part of the neighbours' states, so its weight in the filled states and at the Fermi level can be too high.", "These states are calculated without spin–orbit coupling, which would split Ir 5d."], "values": {"filled_shells": {"Y 4d": {"electrons_per_atom": 1.1, "centre_eV": -3.21, "lower_mark_eV": -6.7, "upper_mark_eV": -1.1}, "Ir 5d": {"electrons_per_atom": 5.8, "centre_eV": -5.78, "lower_mark_eV": -7.6, "upper_mark_eV": -0.9}, "O 2p": {"electrons_per_atom": 4.8, "centre_eV": -3.15, "lower_mark_eV": -6.8, "upper_mark_eV": -1.0}}, "states_at_the_fermi_level_per_eV_per_atom": 0.43, "mean_states_per_eV_per_atom_in_ranges_from_the_fermi_level": {"−1.5 to 0 eV": 0.52, "−0.3 to 0 eV": 0.52, "0 to 0.3 eV": 0.65, "0 to 1.5 eV": 0.38}, "shares_at_the_fermi_level_percent": {"O 2p": 56, "Ir 5d": 36, "Y 4d": 6, "the rest": 2}, "states_at_the_fermi_level_per_eV_per_atom_of_its_element": {"Y 4d": 0.18, "Ir 5d": 1.08, "O 2p": 0.34}}, "structure": {"cell": {"a": 8.935, "b": 6.467, "c": 7.369, "beta": 114.21}, "sites": [["Y", "4e", 0, 0.4595, 0.25], ["Ir", "4a", 0, 0, 0], ["O", "4e", 0, 0.1008, 0.25], ["O", "8f", 0.0141, 0.2964, 0.9686], ["O", "8f", 0.2168, 0.0178, 0.6125]], "relaxed_in": "r²SCAN", "starting_structure": "a calculated one from the Alexandria database"}, "ground_state": {"method": "r²SCAN", "program": "our DFT code", "energy_above_hull_meV_per_atom": 135, "magnetic_order": "none"}, "notes_on_the_results": {"notes": ["Within 1.5 eV of the Fermi level the density of states, per eV and atom and averaged over about 0.1 eV, is highest (1.20) at the lower end of that range. Within 1.5 eV of the Fermi level it is lowest (0.000) at the upper end of that range.", "The remaining notes are on the crystal's structure and ground state.", "Spin–orbit coupling takes the ground state's density of states at the Fermi level from 0.43 to 0.32 per eV per atom."]}, "run_times": {"this_property": ["Our DFT code, r²SCAN single point with density of states (14 atoms, 294 k-points, 1,690-point k-mesh for the density of states): 30 s on 16 vCPUs (AMD EPYC)."]}}